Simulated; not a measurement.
{"formula": "Zn2SiO4", "space_group": "Pbca", "property": "lattice thermal conductivity", "of": {"temperature_K": 600}, "method": {"name": "the phonons' Boltzmann equation with three-phonon, four-phonon and isotope scattering, and wave-like tunnelling between branches, on forces from r²SCAN", "program": "The DFT code, phono3py 4.13 and FourPhonon 1.3, with our own scripts for the force constants", "known_error": "Our test against measurement left out runs that failed such a check."}, "notes": ["An element's sites are numbered in the order in which the structure lists them.", "Wavevectors q are in the reciprocal axes of the conventional cell.", "The remaining notes are on the crystal's structure and ground state.", "The measured crystal that matches it was made under high pressure, and may be only metastable at normal pressure.", "A real form can lie above another if it is made at high pressure or temperature. DFT can also misrank two forms, as r²SCAN puts rutile above anatase, and hcp Co above bcc.", "The gap in r²SCAN is typically 20 to 30% too narrow, by our tests."], "caution": "Some of these results are doubtful; see the notes after them.", "values": {"conductivity_W_per_m_K": null}, "structure": {"cell": {"a": 6.108, "b": 10.905, "c": 9.678}, "sites": [["Zn", "8c", 0.0563, 0.1594, 0.185], ["Zn", "8c", 0.1539, 0.5634, 0.9193], ["Si", "8c", 0.1371, 0.6246, 0.6196], ["O", "8c", 0.0758, 0.1359, 0.9814], ["O", "8c", 0.0971, 0.5132, 0.7301], ["O", "8c", 0.1495, 0.0987, 0.5231], ["O", "8c", 0.1686, 0.7511, 0.2148]], "relaxed_in": "r²SCAN", "starting_structure": "a measured one from the Crystallography Open Database"}, "ground_state": {"method": "r²SCAN", "program": "dft", "energy_above_hull_meV_per_atom": 45, "magnetic_order": "none"}, "notes_on_the_results": {"notes": ["The conductivity isn't settled, since the mesh of phonons is too coarse for it.", "The solution itself came to 2.91 W/(m K), as a mean over directions. That and the figures below may be far off, and count as no values. The force constants were fitted to the forces in 36 randomly displaced supercells, with Born charges found by perturbation theory with r²SCAN.", "By direction, the solution came to 3.74 W/(m K) along a, 2.47 along b and 2.51 along c.", "The heat capacity is 3.22 MJ/(m³ K). In displacements as large as classical thermal motion's, the cubic forces are 21% of the harmonic ones. The strongest bonds set that figure, which says little of a loosely held atom. Over all the modes, most of which carry little heat, the phonons' widths are on average 3.7% of their frequencies. Four-phonon collisions make 14% of the scattering of those that carry the heat.", "Half of the heat is carried by phonons below 51 cm⁻¹, and nine tenths below 138, in a spectrum that reaches 1000 and whose widest gap runs from 632 to 837. Half is carried by free paths of over 30 nm, in modes that hold 0.42% of the heat capacity. Half is carried by phonons that are faster than 2.6 km/s, and half by those that live longer than 9.9 ps. These medians follow whichever modes still carry the heat, so more scattering can raise them.", "By frequency, 34% of the heat is carried below 40 cm⁻¹, and from there, in steps of 20 cm⁻¹, the shares are 28, 15, 6, 4, 3, 2, 1 and 1%, with 5% above 200. By branch, counted from the lowest at each wavevector, the first 6 carry 29, 28, 9, 4, 6 and 2%, and the other 162 together 24%.", "These are the 8 modes with the largest shares of the heat on this mesh of 63 wavevectors, each with its number of equivalent wavevectors, its frequency, speed and lifetime, and their joint share: branch 3 at q = (1/7, 0, 0), ×2, 52 cm⁻¹, 6.2 km/s, 13 ps, 5.5%; branch 1 at q = (0, 0, 1/3), ×2, 34 cm⁻¹, 2.8 km/s, 32 ps, 5.1%; branch 2 at q = (1/7, 0, 0), ×2, 23 cm⁻¹, 2.9 km/s, 50 ps, 4.8%; branch 1 at q = (1/7, 0, 0), ×2, 22 cm⁻¹, 2.9 km/s, 44 ps, 4.1%; branch 1 at q = (1/7, 1/3, 0), ×4, 38 cm⁻¹, 2.6 km/s, 20 ps, 4.0%; branch 2 at q = (0, 1/3, 0), ×2, 32 cm⁻¹, 2.9 km/s, 27 ps, 3.9%; branch 2 at q = (0, 0, 1/3), ×2, 36 cm⁻¹, 2.8 km/s, 23 ps, 3.8%; branch 5 at q = (0, 1/3, 0), ×2, 66 cm⁻¹, 4.8 km/s, 8.8 ps, 3.6%. The modes nearest Γ also stand for the longer waves that the mesh misses, so their shares, and those of the lowest frequencies, depend on the mesh.", "It would be 13% higher without four-phonon scattering, 2% higher with one isotope of each element, and the same by relaxation times. Tunnelling between modes gives 20% of it, or 0.59 W/(m K), which is left out of the shares of the heat above. Our own correction for the longest sound waves, which phono3py's mesh samples poorly, gives 16% of the conductivity. In grains of 100 nm, whose walls scatter every phonon, it is 2.25 W/(m K), or 77% as much. That includes 0.59 W/(m K) of tunnelling, which was calculated again with the walls' scattering added to the modes' widths. Of the heat in those grains, tunnelling aside, half is carried below 60 cm⁻¹ and nine tenths below 160, and the lowest three branches carry 55%. With tunnelling, the conductivity within such a grain is 2.91 W/(m K) along a, 1.92 along b and 1.92 along c. Tunnelling isn't calculated again for the mean values without four-phonon scattering and with one isotope of each element, but is held at 0.59 W/(m K).", "By the fitted force constants, the lowest optical mode at Γ is 58 cm⁻¹, moving the atoms mostly along a, with 62% of its kinetic energy on Zn (56% on Zn2), 28% on O (12% on O3) and 10% on Si; and the lowest mode of the waves that double the cell, at q = (0, 1/2, 0), is 38 cm⁻¹, moving the atoms mostly along a, with 60% of its kinetic energy on Zn (35% on Zn2 and 26% on Zn1), 28% on O and 12% on Si. Under 40 cm⁻¹ the fit can be off by tens of cm⁻¹, and can hide a weak instability. A mode can be low because its atoms are heavy, so these shares needn't show which atom is held most loosely.", "A separate calculation of its harmonic spectrum, by frozen waves, found no imaginary mode at its own wavevectors.", "The remaining notes are on the crystal's structure and ground state.", "The crystal lies 45 meV per atom above another structure of this formula, a measured one (COD 9007627) in space group R-3."]}, "run_times": {"this_property": ["Drawing of randomly displaced supercells: 7 s on 4 vCPUs (Intel Xeon).", "r²SCAN single point, 11 runs: from 16 s (168 atoms, 2 k-points) to 79 s (280 atoms, 4 k-points) on 16 vCPUs, summing to 6.7 min.", "r²SCAN single point, 27 runs: from 42 s (168 atoms, 2 k-points) to 3.6 min (224 atoms, 4 k-points) on 4 vCPUs, summing to 47 min.", "r²SCAN single point, 2 runs: 3 s (224 atoms, 2 k-points) and 4 s (280 atoms, 4 k-points) on one H100 GPU.", "r²SCAN DFPT permittivity and Born charges with their ground state (56 atoms, 16 k-points, further k-points of its own for the field's response): 57 s on 16 vCPUs (AMD EPYC).", "phono3py and FourPhonon, phonon Boltzmann transport with three-phonon scattering and randomly sampled four-phonon processes, after a fit of force constants to given forces (56 atoms, 63 three-phonon q-points): 13 min on 16 vCPUs (AMD EPYC).", "Together these used 8.7 vCPU-hours and 8 s of an H100."]}}